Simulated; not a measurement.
{"subject": "a clean grain boundary", "material": "MgO (rock salt)", "boundary": "Σ3 (55-7)/(-1-13)[1-10] asymmetric tilt boundary", "method": "Plane-wave PAW DFT in our DFT code, at 0 K, without vibrations or spin–orbit coupling. The cell is a periodic bicrystal of 144 atoms, with two equivalent boundaries about 16 Å apart. r²SCAN relaxed its atoms (to 0.01 eV/Å, from a shaken start in place of the program's test for saddles) and its third vector, with the other two held at r²SCAN's bulk lattice. The boundary's energy is the bicrystal's excess over the perfect crystal, on the same k-points in the plane. The work of separation is the energy to part one boundary into two faces in 2 times its repeat (as those in its own had no gap), so it has no plastic work and no larger reconstruction. The faces are as the cut leaves them, and may keep part of the boundary. r²SCAN relaxed the faces on a coarser mesh, and their energy is on one as fine as the bicrystal's. The values in HSE06 and PBEsol are single points on r²SCAN's structures, scaled evenly to each method's own bulk volume. The bicrystal's mesh has 11 k-points (7 in HSE06), a Gaussian smearing of 0.01 eV is extrapolated to none, and the smooth cutoff's middle is 540 eV in r²SCAN, 510 eV in HSE06 and 510 eV in PBEsol. The search for lower electronic states was on for these energies.", "search": "Potentials only proposed the structures. 1,107 trials, many with annealing, varied the grains' slide and the boundary's number of atoms, in one coincidence cell alone, at the crystal's own composition. Most ran on the learned potential NEP89, and the learned potential PET-MAD ranked the best. The first two searches, which were independent, ended on the same energy. r²SCAN relaxed 3 candidates, and this is the lowest that ended soundly, or the simplest within 0.003 J/m² plus 0.7% of it. The cut is the weakest that the potential found among 122 flat and wavy ones, with the two weakest compared in r²SCAN.", "lab_check": "Too few measurements could be compared to pass or fail our energies of oxides' boundaries. The mean error of r²SCAN was 0.83 J/m² for 2 loosely measured polycrystals, MgO and Al₂O₃ (45% of their size). Two or three ordered boundaries stood for each.", "our_tests": "These are of samples from all our crystals. Of 62 boundaries searched again, about three times as long and from other seeds, 4 fell by 3 to 5% in energy and no other by over 1%. In 30, grains 1.7 times as thick changed the energy by 1.3% on average (at most 6.5%), and the excess volume by 0.03 Å (10% of its mean). Relaxing 13 again, with no symmetry and the program's own tolerances and test for saddles, left 12 within 0.5%, while one grain of the other transformed. On six, VASP's r²SCAN was within 3% of our DFT code's in the work of separation, and in the energy within 4%, or 0.003 J/m² for a twin of 0.02.", "doubts": ["Its work of separation is an upper bound, as a larger repeat or a further search may find a weaker cut.", "Some of these results are doubtful; see the notes after them."], "geometry": {"disorientation_deg": 60.0, "lower_grain's_directions": {"x": "[1-10]", "y": "[-7 -7 -10]"}, "r²SCAN_lattice_constants_A": [4.204, 4.204, 4.204], "in_series": ["the misorientation of the (111) twin, on other planes through [1-10], at 80.0° (the plane's inclination to (111))"]}, "boundary_energy_J_m2": {"r²SCAN": 2.474, "HSE06": 2.376, "PBEsol": 2.345}, "work_of_separation_J_m2": {"r²SCAN": 2.55, "HSE06": 2.36, "PBEsol": 2.36}, "agreement": "The methods agree on the sign of the boundary's energy, and span 5% of r²SCAN's value. The methods agree on the sign of the work of separation, and span 7% of r²SCAN's value.", "r²SCAN_plain_faces": {"about": "r²SCAN relaxed the perfect crystal's slab, 14 Å thick or more and in its smallest repeat, at the flat cut on this plane that the potential found weakest. Where the grains' planes differ, it's the mean of their two slabs. Those faces may be polar, and then lie far above the reconstructed ones that a real crystal would have. The work to those faces is the work of that cleaving less the boundary's energy.", "work_of_cleaving_the_perfect_crystal_J_m2": 7.58, "work_of_separation_to_those_faces_J_m2": 5.11}, "r²SCAN_form": {"about": "A bond joins unlike atoms within 2.63 Å, so any between like atoms go uncounted. An atom is disturbed if its nearest shells, of twelve or more atoms, lie, as a root mean square, over a tenth of the shortest bond from their places in either grain. A hole's radius is the distance from its middle to the nearest nucleus. Counts are for one boundary.", "excess_volume_A3_per_A2": 0.94, "repeat_in_coincidence_cells": 1, "repeat's_area_A2": 44.0, "the_boundary's_plane_is": "no mirror or glide plane", "disturbed_atoms_per_nm2": 56.9, "net_bonds_missing_per_nm2": 29.6, "bonds_cut_in_separation_per_nm2": 19.3, "shortest_distances_A": {"bicrystal": {"Mg–Mg": 2.68, "Mg–O": 1.87, "O–O": 2.75}, "bulk": {"Mg–Mg": 2.97, "Mg–O": 2.1, "O–O": 2.97}}, "roomiest_hole's_radius_A": {"bicrystal": 2.17, "bulk": 1.82}}, "r²SCAN_sites": {"about": "The 12 most disturbed of the boundary's unlike sites, and then the bulk's.", "columns": ["element", "height_over_the_boundary_A", "in_each_repeat", "bonds", "shortest_bond_A", "mean_bond_A", "voronoi_volume_A3", "bader_charge_e"], "rows": [["O", -0.52, 1, 4, 1.89, 1.97, 11.9, -1.71], ["O", -1.38, 1, 4, 1.89, 1.97, 12.3, -1.72], ["O", -0.03, 1, 4, 1.88, 1.96, 12.2, -1.72], ["Mg", -0.78, 1, 4, 1.87, 1.97, 12.3, 1.72], ["Mg", 0.37, 1, 4, 1.89, 1.96, 11.6, 1.71], ["Mg", 1.72, 1, 4, 1.88, 1.95, 11.6, 1.72], ["O", 1.02, 1, 4, 1.87, 1.95, 11.7, -1.71], ["Mg", -2.11, 1, 4, 1.89, 1.95, 12.1, 1.71], ["Mg", -1.05, 1, 6, 2.0, 2.2, 10.7, 1.75], ["O", 0.81, 1, 5, 1.96, 2.1, 11.7, -1.74], ["Mg", 1.18, 1, 5, 2.01, 2.11, 10.4, 1.75], ["O", 2.27, 1, 5, 1.95, 2.03, 10.8, -1.73], ["Mg", "bulk", null, 6, 2.1, 2.1, 9.3, 1.74], ["O", "bulk", null, 6, 2.1, 2.1, 9.3, -1.74]]}, "band_edges_eV": {"about": "The bicrystal's levels are of its sampled k-points alone, which can miss their extremes by tenths of an eV, and a level within about 0.05 eV of an edge can't be told from it. The grains' edges are the perfect crystal's, aligned by the potentials at the atoms in their middles, and where the grains differ, the edge nearer to midgap is taken, and their offset alone narrows the cell's gap. A level beyond its edge, or a gap wider than the crystal's, comes from that sampling or the thin grains, and means only that no level was found in the gap there.", "r²SCAN": {"gap": 3.52, "the_perfect_crystal's_gap": 5.69, "highest_filled_level_over_the_valence_edge": 0.31, "lowest_empty_level_over_the_conduction_edge": -1.48, "upper_grain's_edges_over_the_lower's": 0.39}, "HSE06": {"gap": 4.48, "the_perfect_crystal's_gap": 6.55, "highest_filled_level_over_the_valence_edge": 0.23, "lowest_empty_level_over_the_conduction_edge": -1.45, "upper_grain's_edges_over_the_lower's": 0.4}, "PBEsol": {"gap": 2.84, "the_perfect_crystal's_gap": 4.62, "highest_filled_level_over_the_valence_edge": 0.29, "lowest_empty_level_over_the_conduction_edge": -1.14, "upper_grain's_edges_over_the_lower's": 0.35}}, "r²SCAN_other_forms": [{"repeat_in_coincidence_cells": 1, "boundary_energy_J_m2": 2.521, "excess_volume_A3_per_A2": 0.84}, {"repeat_in_coincidence_cells": 1, "boundary_energy_J_m2": 2.589, "excess_volume_A3_per_A2": 0.86}], "r²SCAN_structure": {"about": "The relaxed bicrystal, in Cartesian Å. One boundary lies at z = 16.15, and the other at about 1.", "cell": [[2.973, 0.0, 0.0], [-1.486, 14.788, 0.0], [1.486, -1.021, 32.291]], "atoms": ["O 1.49 4.14 0.12", "Mg 0.00 5.34 0.56", "O 0.00 13.34 0.95", "O 0.00 1.50 1.44", "Mg 0.00 9.60 1.70", "Mg 1.49 0.28 1.97", "Mg 1.49 12.55 2.00", "O 0.00 6.07 2.30", "O 1.49 8.82 2.71", "O 0.00 11.31 2.89", "Mg 0.00 2.51 3.03", "Mg 1.49 5.32 3.32", "O 1.49 13.92 3.44", "Mg 0.00 7.70 3.59", "O 1.49 1.67 3.98", "Mg 1.49 10.30 4.09", "O 0.00 4.12 4.25", "Mg 0.00 12.90 4.45", "O 1.49 6.70 4.77", "Mg 2.97 0.54 4.93", "O 0.00 9.27 5.16", "Mg 1.49 3.12 5.43", "O 1.49 11.81 5.51", "Mg 0.00 5.69 5.83", "O 0.00 14.33 6.00", "Mg 1.49 8.23 6.19", "O 2.97 2.09 6.46", "Mg 0.00 10.76 6.60", "O 1.49 4.62 6.84", "Mg 1.49 13.29 7.03", "O 0.00 7.17 7.28", "Mg 1.49 1.04 7.49", "O 1.49 9.72 7.68", "Mg 0.00 3.58 7.94", "O 0.00 12.24 8.08", "Mg 1.49 6.13 8.34", "O 2.97 0.00 8.53", "Mg 0.00 8.66 8.73", "O 1.49 2.54 8.99", "Mg 1.49 11.21 9.13", "O 0.00 5.07 9.39", "Mg 0.00 13.75 9.58", "O 1.49 7.62 9.79", "Mg 2.97 1.50 10.04", "O 0.00 10.16 10.23", "Mg 1.49 4.03 10.47", "O 1.49 12.69 10.61", "Mg 0.00 6.56 10.88", "O 1.49 0.45 11.07", "Mg 1.49 9.09 11.24", "O 2.97 2.98 11.55", "Mg 0.00 11.67 11.64", "O 1.49 5.52 11.91", "Mg 1.49 14.25 12.14", "O 0.00 8.08 12.30", "Mg 1.49 1.89 12.62", "O 1.49 10.67 12.82", "Mg 2.97 4.49 12.98", "O 0.00 13.12 13.09", "Mg 1.49 7.09 13.48", "O 2.97 0.86 13.63", "Mg 0.00 9.47 13.75", "Mg 1.49 12.27 14.04", "O 1.49 3.48 14.18", "O 2.97 5.97 14.36", "O 1.49 8.72 14.77", "Mg 2.97 2.24 15.07", "Mg 1.49 -0.28 15.10", "Mg 1.49 5.19 15.37", "O 1.49 13.28 15.63", "O 1.49 1.45 16.12", "Mg 1.49 9.45 16.51", "O 0.00 10.65 16.95", "O 1.49 5.69 17.16", "Mg 1.49 12.21 17.33", "Mg 2.97 6.84 17.74", "Mg 1.49 2.14 17.86", "O 1.49 8.32 18.18", "O 0.00 13.22 18.38", "O 2.97 3.27 18.42", "Mg 1.49 4.68 18.89", "Mg 0.00 9.70 18.94", "Mg 2.97 -0.38 19.05", "O 1.49 1.03 19.54", "O 2.97 6.03 19.62", "O 1.49 10.91 19.64", "Mg 0.00 12.23 20.20", "Mg 1.49 7.36 20.24", "Mg 2.97 2.43 20.29", "O 2.97 8.68 20.84", "O 1.49 3.75 20.89", "O 1.49 13.61 20.91", "Mg 2.97 5.11 21.50", "Mg 1.49 10.03 21.50", "Mg 1.49 0.14 21.53", "O 2.97 1.50 22.13", "O 1.49 6.44 22.15", "O 0.00 11.36 22.16", "Mg 2.97 7.78 22.77", "Mg 1.49 12.70 22.77", "Mg 1.49 2.86 22.79", "O 1.49 9.12 23.41", "O 2.97 4.20 23.42", "O 1.49 -0.73 23.42", "Mg 0.00 10.46 24.04", "Mg 1.49 5.54 24.05", "Mg 2.97 0.61 24.05", "O 1.49 1.96 24.67", "O 2.97 6.88 24.68", "O 1.49 11.81 24.69", "Mg 0.00 13.16 25.31", "Mg 1.49 8.22 25.31", "Mg 2.97 3.30 25.32", "O 2.97 -0.29 25.94", "O 2.97 9.57 25.94", "O 1.49 4.65 25.96", "Mg 1.49 10.90 26.57", "Mg 2.97 5.99 26.59", "Mg 1.49 1.07 26.59", "O 2.97 2.41 27.20", "O 1.49 7.32 27.21", "O 0.00 12.27 27.23", "Mg 1.49 13.63 27.83", "Mg 1.49 3.74 27.86", "Mg 2.97 8.66 27.86", "O 1.49 0.16 28.45", "O 1.49 10.02 28.47", "O 2.97 5.09 28.52", "Mg 2.97 11.34 29.07", "Mg 1.49 6.41 29.12", "Mg 2.97 1.54 29.16", "O 1.49 2.86 29.72", "O 2.97 7.74 29.74", "O 1.49 12.73 29.82", "Mg 1.49 -0.64 30.31", "Mg 2.97 4.07 30.42", "Mg 1.49 9.09 30.47", "O 2.97 10.50 30.94", "O 2.97 0.55 30.98", "O 1.49 5.45 31.18", "Mg 1.49 11.62 31.50", "Mg 2.97 6.92 31.62", "Mg 1.49 1.56 32.03", "O 1.49 8.08 32.20"]}, "notes_on_the_results": {"doubts": ["Its faces are lower in a repeat twice as long, in which polar ones can be neutral, and the work is to those. "]}, "run_times": ["search for the boundary's low forms, on the learned potential NEP89 (in LAMMPS) and the learned potential PET-MAD, 2 runs: 1,183 to 1,457 s each on 16 vCPUs (AMD EPYC).", "r²SCAN relaxation of the bulk, in our DFT code (2 atoms): 5 s on 16 vCPUs (AMD EPYC).", "r²SCAN relaxation of one form of the boundary, with single points of it and of the perfect crystal, in our DFT code, 3 runs (144 to 150 atoms): 109 to 864 s each on 16 vCPUs (AMD EPYC, Intel Xeon).", "r²SCAN single points of the bicrystal and the perfect crystal, in our DFT code (144 atoms): 802 s on 16 vCPUs (Intel Xeon).", "search for the weakest cut, on the learned potential PET-MAD, 2 runs (144 to 288 atoms): 149 to 497 s each on 16 vCPUs (AMD EPYC).", "r²SCAN relaxation and single point of the cleaved cell, in our DFT code (144 atoms): 4,829 s on 16 vCPUs (Intel Xeon).", "r²SCAN relaxation and single point of the cleaved cell, in our DFT code, 3 runs (68 to 288 atoms): 31 to 84 s each on one H100.", "HSE06 relaxation of the bulk, in our DFT code (2 atoms): 25 s on 16 vCPUs (AMD EPYC).", "HSE06 single points of the bicrystal and the perfect crystal, in our DFT code (144 atoms): 94 s on one H100.", "HSE06 single point of the cleaved cell, in our DFT code (288 atoms): 92 s on one H100.", "PBEsol relaxation of the bulk, in our DFT code (2 atoms): 5 s on 16 vCPUs (AMD EPYC).", "PBEsol single points of the bicrystal and the perfect crystal, in our DFT code (144 atoms): 16 s on one H100.", "PBEsol single point of the cleaved cell, in our DFT code (288 atoms): 20 s on one H100.", "r²SCAN single points of the bicrystal and the perfect crystal, in our DFT code, 2 runs (144 to 150 atoms): 18 to 19 s each on one H100.", "search for the perfect crystal's weakest flat cut, on the learned potential PET-MAD (68 atoms): 53 s on 8 vCPUs (AMD EPYC).", "r²SCAN relaxation and single point of the cleaved cell, in our DFT code (24 atoms): 1,545 s on 8 vCPUs (Intel Xeon)."]}